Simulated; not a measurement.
{"formula": "CsCuICl6", "space_group": "P1", "property": "relaxed structure and formation energy", "method": {"name": "r²SCAN+rVV10", "program": "dft"}, "notes": ["The values with spin–orbit coupling rest on a further run, with no atom moved and the spins started along c. All the others leave it out.", "The hull is built from a list of measured and predicted phases of these elements, in the same method. Most of those were relaxed by a learned potential and then loosely by DFT, which in a few left the potential's cell as it was.", "In our tests the cohesive energies of 22 transition metals missed by 0.4 eV per atom on average, and a compound carries its elements' errors in proportion.", "A label such as Cl1 counts that element's sites, in the structure's order.", "The formation energy is relative to bcc Cs, fcc Cu, solid I₂ and Cl₂ molecules.", "Our list of phases has no other structure of this formula, so none was compared.", "Without a U, the gap in r²SCAN+rVV10 of a compound with moments on an open d shell can be several times too narrow.", "r²SCAN+rVV10 can choose the wrong magnetic order, or give one to a crystal that really has none."], "caution": "Some of these results are doubtful; see the notes after them.", "structure": {"cell": {"a": 6.016, "b": 5.697, "c": 8.446, "alpha": 91.54, "beta": 92.7, "gamma": 109.96}, "sites": [["Cs", "1a", 0, 0, 0], ["Cu", "1a", 0.5375, 0.2244, 0.7649], ["I", "1a", 0.4609, 0.5763, 0.4342], ["Cl", "1a", 0.1145, 0.5391, 0.2593], ["Cl", "1a", 0.2432, 0.1481, 0.565], ["Cl", "1a", 0.4257, 0.8306, 0.829], ["Cl", "1a", 0.6925, 0.9823, 0.3453], ["Cl", "1a", 0.6411, 0.3794, 1.011], ["Cl", "1a", 0.8, 0.5455, 0.6387]], "relaxed_in": "r²SCAN+rVV10", "before_relaxation": {"source": "a calculated one from the Alexandria database", "space_group": "P1", "cell": {"a": 5.968, "b": 6.369, "c": 9.374, "alpha": 90.26, "beta": 94.4, "gamma": 106.91}, "sites": [["Cs", "1a", 0, 0, 0], ["Cu", "1a", 0.575, 0.3119, 0.7423], ["I", "1a", 0.4855, 0.6175, 0.421], ["Cl", "1a", 0.1536, 0.5455, 0.2358], ["Cl", "1a", 0.2921, 0.2524, 0.5486], ["Cl", "1a", 0.4553, 0.9607, 0.7977], ["Cl", "1a", 0.7019, 0.9737, 0.3277], ["Cl", "1a", 0.7235, 0.4302, 0.9629], ["Cl", "1a", 0.8049, 0.6177, 0.6336]]}}, "values": {"formation_energy_eV_per_atom": -0.93, "energy_above_hull_meV_per_atom": 72, "cohesive_energy_eV_per_atom": 2.51, "band_gap_eV": 1.11, "gap_is_direct": false, "least_direct_gap_eV": 1.35, "density_g_per_cm3": 3.28, "volume_Å3_per_atom": 30.17, "magnetic_order": "ferromagnetic", "kind_of_order_is_decided_in_this_method": false, "net_moment_μB_per_formula_unit": 1.0, "formation_energy_with_spin_orbit_eV_per_atom": -0.932, "band_gap_with_spin_orbit_eV": 1.11, "dimensions_of_bonding": 3, "is_polar": true, "nearest_neighbours_Å": {"Cu–Cl": 2.2, "I–Cl": 2.42, "Cs–Cl": 3.4}, "neighbours": {"Cs": "10 Cl at 3.40 to 4.02 Å and 2 Cu at 3.74 and 3.92 Å [3 more Cl at 4.81 to 4.89 Å]", "Cu": "4 Cl at 2.20 to 2.31 Å [CuCl₄, with angles of 93 to 148°]", "I": "4 Cl at 2.42 to 2.67 Å [ICl₄ square, uneven bonds, angles 79 to 95°]", "Cl1": "1 I at 2.44 Å and 2 Cs at 3.57 and 3.68 Å", "Cl2 and Cl6": "1 Cu at 2.30 to 2.31 Å, 1 I at 2.64 to 2.67 Å (Cu–Cl–I 92°) and 1 Cs at 3.82 to 4.02 Å", "Cl3": "1 Cu at 2.20 Å and 2 Cs at 3.40 and 3.48 Å", "Cl4": "1 I at 2.42 Å and 1 Cs at 3.51 Å", "Cl5": "1 Cu at 2.21 Å and 3 Cs (1 at 3.46, 1 at 3.54 and 1 at 3.72 Å)"}, "lowest_mixture_of_other_formulas": [{"formula": "CsICl4", "space_group": "C2/c", "share_of_atoms": 0.667, "formation_energy_eV_per_atom": -1.102, "structure_is_from": "Alexandria"}, {"formula": "CuCl2", "space_group": "C2/m", "share_of_atoms": 0.333, "formation_energy_eV_per_atom": -0.804, "structure_is_from": "the Materials Project"}], "energy_above_that_mixture_meV_per_atom": 72}, "notes_on_the_results": {"notes": ["DFT reaches this structure both by itself and after a learned potential has taken the relaxation's first steps. No distortion of lower symmetry was looked for, except any that an order of spins or orbitals brings, so the crystal may be unstable against one.", "The lowest orders that were compared lie within 1 meV per magnetic atom of each other, so in this method the crystal would order only below about 10 K, if at all, unless other pairs of spins couple more strongly.", "The crystal's relaxation moved far from the starting structure.", "Through its 4 Cl, Cu shares an edge with 1 I. Through its 4 Cl, I shares an edge with 1 Cu. That count leaves out Cs.", "The magnetic order is undecided, since the lowest states are too close to rank with confidence.", "The gap depends on the order: in r²SCAN+rVV10 and on the same k-points, another state, with opposed spins and no net moment, has a gap that is 0.06 eV wider.", "The band gap runs from the top of the valence bands at the zone-boundary point k = (0, 0.5, −0.5) in the majority spin to the bottom of the conduction bands at the zone-boundary point k = (0.5, 0, −0.5) in the other. The least direct gap within one spin lies at a point near k = (0.5, −0.19, 0.43). Here k is in the reciprocal axes of the conventional cell."], "on_the_method": {"known_error": "On compounds with a large volume per atom in our tests, it missed measured formation enthalpies by 0.06 eV per atom and volumes by 1.7% on average. Its competing phases and elements may have used any of our builds. Put on one zero, their energies agreed within 0.13 meV per atom in nine of ten, but about one magnetic run in fifty ended in another state."}}, "run_times": {"relaxation_and_ground_state": ["The learned potential PET-MAD, first guess at the structure, which DFT may not use (9 atoms): 21 s on 4 vCPUs (Intel Xeon).", "r²SCAN+rVV10 single point, 5 runs (9 atoms): from 11 s (40 k-points, light settings) to 38 s (32 k-points, spin-polarised) on 4 vCPUs (Intel Xeon), summing to 2.1 min.", "r²SCAN+rVV10 single point, 17 runs (spin-polarised): from 7 s (9 atoms, 48 k-points, light settings) to 42 s (18 atoms, 72 k-points) on 16 vCPUs (Intel Xeon), summing to 4.5 min.", "r²SCAN+rVV10 relaxation, 4 runs (9 atoms, spin-polarised): from 7 s (24 k-points, 2 steps) to 28 s (32 k-points, 10 steps) on 16 vCPUs (Intel Xeon), summing to 62 s.", "r²SCAN+rVV10 single point with band energies, 4 runs (9 atoms, spin-polarised): from 12 s (24 k-points, bands at 21 k-points) to 25 s (144 k-points, bands at 15 k-points) on 16 vCPUs (Intel Xeon), summing to 86 s.", "r²SCAN+rVV10+SOC single point with band energies (9 atoms, 24 k-points, bands at 21 k-points): 23 s on 16 vCPUs (Intel Xeon).", "Together these used 2.1 vCPU-hours."]}}